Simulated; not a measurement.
{"formula": "La3MgIr2", "space_group": "Ibam", "property": "relaxed structure and formation energy", "method": {"name": "r²SCAN", "program": "our DFT code", "known_error": "On alloys and other crystals with few anions or none in our tests, it missed measured formation enthalpies by 0.05 eV per atom and volumes by 1.5% on average. Its competing phases and elements may have used any of our builds. Put on one zero, their energies agreed within 0.13 meV per atom in nine of ten, but about one magnetic run in fifty ended in another state."}, "notes": ["A learned potential took the relaxation's first steps, and DFT finished it. No distortion of lower symmetry was looked for, except any that an order of spins or orbitals brings, so the crystal may be unstable against one.", "The values with spin–orbit coupling rest on a further run, with no atom moved. All the others leave it out. In our tests on six compounds, our DFT code and VASP differed by 0.01 eV per atom on average in the coupling's effect on the formation energy.", "The hull is built from a list of measured and predicted phases of these elements, in the same method. Most of those were relaxed by a learned potential and then loosely by DFT, which in a few left the potential's cell as it was.", "In our tests the cohesive energies of 22 transition metals missed by 0.4 eV per atom on average, and a compound carries its elements' errors in proportion.", "The states at the Fermi level are averaged over about 0.1 eV.", "A label such as La1 counts that element's sites, in the structure's order.", "The formation energy is relative to double hcp La, hcp Mg and fcc Ir.", "Our list of phases has no other structure of this formula, so none was compared."], "values": {"formation_energy_eV_per_atom": -0.662, "energy_above_hull_meV_per_atom": 7, "cohesive_energy_eV_per_atom": 5.29, "band_gap_eV": 0.0, "states_at_fermi_level_per_eV_per_atom": 0.56, "unenhanced_sommerfeld_coefficient_mJ_per_K2_per_mol_of_atoms": 1.33, "density_g_per_cm3": 8.1, "volume_Å3_per_atom": 28.2, "magnetic_order": "none", "formation_energy_with_spin_orbit_eV_per_atom": -0.638, "band_gap_with_spin_orbit_eV": 0.0, "states_at_fermi_level_with_spin_orbit_per_eV_per_atom": 0.6, "dimensions_of_bonding": 3, "is_polar": false, "nearest_neighbours_Å": {"Mg–Ir": 2.67, "La–Ir": 2.9}, "neighbours": {"La1": "4 Ir at 2.99 Å, 4 La (2 at 3.66 and 2 at 3.76 Å) and 4 Mg at 3.87 Å", "La2": "4 Ir (2 at 2.90 and 2 at 3.04 Å), 5 La (2 at 3.49, 2 at 3.66 and 1 at 3.76 Å) and 2 Mg at 3.54 Å", "Mg": "2 Ir at 2.67 Å (180° apart), 8 La (4 at 3.54 and 4 at 3.87 Å) and 2 Mg at 3.66 Å [distorted cuboctahedron]", "Ir": "1 Mg at 2.67 Å and 6 La (2 at 2.90, 2 at 2.99 and 2 at 3.04 Å)"}, "lowest_mixture_of_other_formulas": [{"formula": "La2Ir", "space_group": "Pnma", "share_of_atoms": 0.5, "formation_energy_eV_per_atom": -0.685, "structure_is_from": "Alexandria"}, {"formula": "LaMgIr", "space_group": "Pnma", "share_of_atoms": 0.5, "formation_energy_eV_per_atom": -0.655, "structure_is_from": "Alexandria"}], "energy_above_that_mixture_meV_per_atom": 7}, "structure": {"cell": {"a": 6.814, "b": 13.581, "c": 7.312}, "sites": [["La", "4a", 0, 0, 0.25], ["La", "8g", 0, 0.2771, 0.25], ["Mg", "4d", 0.5, 0, 0], ["Ir", "8j", 0.2176, 0.136, 0]], "relaxed_in": "r²SCAN", "before_relaxation": {"source": "a calculated one from the Alexandria database", "space_group": "Ibam", "cell": {"a": 6.844, "b": 13.604, "c": 7.337}, "sites": [["La", "4a", 0, 0, 0.25], ["La", "8g", 0, 0.2773, 0.25], ["Mg", "4d", 0.5, 0, 0], ["Ir", "8j", 0.2147, 0.1365, 0]]}}, "notes_on_the_results": {"notes": ["The relaxed crystal is itself among the listed phases, one from Alexandria.", "No lower state came from starting with parallel or opposed spins."]}, "run_times": {"relaxation_and_ground_state": ["The learned potential PET-MAD, first guess at the structure, which DFT may not use (12 atoms): 15 s on 4 vCPUs (AMD EPYC).", "Our DFT code, r²SCAN single point, 3 runs (12 atoms): from 14 s (5×5×5 k-mesh, light settings) to 22 s (32 k-points, spin-polarised) on 4 vCPUs (AMD EPYC), summing to 50 s.", "Our DFT code, r²SCAN single point, 9 runs: from 7 s to 21 s (both of those: 12 atoms, 5×5×5 k-mesh, spin-polarised, light settings) on 16 vCPUs (AMD EPYC), summing to 2.0 min.", "Our DFT code, r²SCAN relaxation (12 atoms, 135 k-points, 5 steps): 15 s on 16 vCPUs (AMD EPYC).", "Our DFT code, r²SCAN single point with band energies (12 atoms, 128 k-points, bands at 115 k-points): 22 s on 16 vCPUs (AMD EPYC).", "Our DFT code, r²SCAN single point with density of states (12 atoms, 75 k-points, 600-point k-mesh for the density of states): 19 s on 16 vCPUs (AMD EPYC).", "Our DFT code, r²SCAN+SOC single point with density of states (12 atoms, 75 k-points, 600-point k-mesh for the density of states): 51 s on 16 vCPUs (AMD EPYC).", "Together these used 66 vCPU-minutes."]}}